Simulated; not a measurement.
{"material": "amorphous Zr₀.₈Ta₀.₂O₂.₁ on 4H-SiC", "family": "amorphous insulators on GaN and silicon carbide", "design": {"channel": "4H-SiC", "host": "Zr", "guest": "Ta", "share": 0.2, "nitrogen": 0}, "what": "one cell of amorphous Zr₀.₈Ta₀.₂O₂.₁", "formula": "Ta6Zr24O63", "method": "Quenched from the melt with the learned potential PET-MAD, which also gave the vibrations, and relaxed with its cell in r²SCAN (our DFT code). The gap with vibrations is from one snapshot, so its difference from the gap at rest is noisy. A gap is at Γ. It passes over one filled level for every 20 anions, and up to as many empty ones that are spread over fewer than ten atoms. The optical permittivity is from r²SCAN in VASP.", "check_against_measurements": {"summary": "Barriers for holes were compared with 18 photoemission values from three groups, mostly of simple oxides on GaN. A change of insulator within one group's values was 0.63 eV off, against 1.03 eV for predicting no change, but among the metal oxides alone it was hardly better than predicting no change. Barriers for electrons failed the same check (1.6 eV off, no better than no change), and oxynitrides, the interface's own dipole and the other properties are unchecked.", "properties": {"barrier for holes": {"bar": "missed, with an error in a change of 0.63 eV, where 0.5 was allowed and predicting no change gives 1.03", "least_change_taken_as_resolved": "0.65 eV"}}, "failed": {"barrier for electrons": "an error in a change of 1.63 eV, against a bar of 0.50 and 1.60 for predicting no change"}}, "known_limit": "Against 12 measured cases on GaN and SiC, ten of this method's conduction edges were within about 0.8 eV, as often high as low. MgO's was about 3 eV too low, and that of an oxide of Al and Ti 1.5 eV too high. So a change in the barrier for electrons between insulators was no better than predicting none.", "caveats": ["By our own rule, a cell is partly crystallised if its cations' strongest Bragg peak is over half a perfect crystal's. Glassy ones have 0.15 to 0.4 of it, and some lie between.", "The hybrid's gaps of these glasses can miss those of real films by about 2 eV either way. Silica's is 9.9 eV against a measured 8.9 (Afanas'ev and Stesmans, 2000), and MgO's barriers on GaN are 2.3 eV for holes and 0.1 for electrons, against a measured 1.2 and 2.8 (Supardan and colleagues, 2019)."], "quench_ps": 13.8, "partly_crystallised": false, "density_g_cm3": 5.73, "optical_permittivity_zz": 4.438, "gap_ev": {"r2scan": 4.22, "hse06": 5.304, "dielectric_dependent_pbe0": 5.839, "dielectric_dependent_pbe0_with_vibrations": 5.473}, "cations": {"Ta": {"anions_around": 6.0, "median_bond_angstrom": 1.957}, "Zr": {"anions_around": 6.542, "median_bond_angstrom": 2.132}}, "largest_force_left_ev_angstrom": 0.037, "structure_from_learned_potential": {"lattice_angstrom": [[10.75, 0.0, 0.0], [0.0, 10.75, 0.0], [0.0, 0.0, 10.75]], "sites_fractional": [["Zr", 0.9744, 0.5803, 0.2116], ["Zr", 0.1865, 0.3245, 0.5692], ["O", 0.0165, 0.4037, 0.2851], ["Ta", 0.9114, 0.8406, 0.4381], ["O", 0.4529, 0.6434, 0.1163], ["O", 0.8053, 0.9936, 0.5298], ["O", 0.3957, 0.3958, 0.2498], ["Zr", 0.9728, 0.6643, 0.9195], ["O", 0.5864, 0.9702, 0.4201], ["O", 0.008, 0.5043, 0.7941], ["O", 0.2692, 0.9622, 0.5242], ["O", 0.0432, 0.9502, 0.4989], ["Zr", 0.6216, 0.8809, 0.5769], ["O", 0.56, 0.6923, 0.6031], ["O", 0.5554, 0.2256, 0.2645], ["O", 0.6108, 0.2178, 0.5097], ["O", 0.201, 0.588, 0.9483], ["O", 0.791, 0.2773, 0.3089], ["O", 0.2656, 0.8253, 0.029], ["O", 0.8414, 0.5361, 0.3726], ["Ta", 0.2102, 0.066, 0.3901], ["O", 0.3789, 0.1596, 0.819], ["Zr", 0.9183, 0.5697, 0.6502], ["O", 0.72, 0.8873, 0.7358], ["Zr", 0.3605, 0.5847, 0.2796], ["O", 0.0911, 0.1874, 0.4429], ["Zr", 0.1292, 0.8431, 0.6515], ["O", 0.4097, 0.5719, 0.8215], ["O", 0.1533, 0.1583, 0.6738], ["O", 0.9151, 0.0134, 0.0122], ["Ta", 0.2619, 0.4398, 0.8879], ["Zr", 0.5748, 0.4243, 0.9038], ["Zr", 0.6622, 0.585, 0.4755], ["Zr", 0.7091, 0.284, 0.6771], ["O", 0.9504, 0.5065, 0.0338], ["O", 0.3659, 0.6545, 0.4473], ["Zr", 0.8397, 0.0218, 0.8459], ["O", 0.8513, 0.2287, 0.5258], ["O", 0.1806, 0.6103, 0.2307], ["Zr", 0.3014, 0.7369, 0.8591], ["Zr", 0.9767, 0.1073, 0.6037], ["Zr", 0.4572, 0.3011, 0.4199], ["O", 0.8214, 0.6577, 0.7776], ["O", 0.5763, 0.2308, 0.9977], ["O", 0.8531, 0.934, 0.3024], ["Zr", 0.1647, 0.801, 0.1917], ["O", 0.0212, 0.4178, 0.5482], ["O", 0.7131, 0.0701, 0.1878], ["O", 0.7582, 0.385, 0.8442], ["O", 0.7617, 0.7536, 0.4895], ["O", 0.5825, 0.598, 0.3082], ["Zr", 0.5303, 0.0601, 0.8828], ["Zr", 0.7143, 0.0994, 0.3906], ["O", 0.0987, 0.7597, 0.821], ["O", 0.9057, 0.1981, 0.7669], ["O", 0.3919, 0.3768, 0.9911], ["O", 0.548, 0.3609, 0.7353], ["O", 0.6787, 0.1315, 0.7837], ["O", 0.2716, 0.7086, 0.6679], ["Ta", 0.6367, 0.6122, 0.1377], ["O", 0.0067, 0.7446, 0.3278], ["Zr", 0.7217, 0.251, 0.1321], ["Zr", 0.4411, 0.8569, 0.1044], ["O", 0.4359, 0.0464, 0.065], ["O", 0.2572, 0.9318, 0.7698], ["O", 0.1363, 0.3275, 0.9236], ["O", 0.3206, 0.1573, 0.2894], ["O", 0.8785, 0.2562, 0.0459], ["O", 0.8362, 0.7987, 0.9555], ["O", 0.2611, 0.4266, 0.7083], ["O", 0.34, 0.1933, 0.5328], ["O", 0.628, 0.8026, 0.1057], ["Zr", 0.6712, 0.7737, 0.8764], ["Ta", 0.3254, 0.0688, 0.6811], ["Ta", 0.9029, 0.3755, 0.4099], ["O", 0.4897, 0.9914, 0.6818], ["O", 0.3453, 0.8105, 0.2553], ["O", 0.6525, 0.4352, 0.1074], ["O", 0.7751, 0.4595, 0.5798], ["O", 0.8003, 0.6653, 0.1749], ["O", 0.6338, 0.6021, 0.9469], ["O", 0.6824, 0.9693, 0.9577], ["Zr", 0.4224, 0.2352, 0.1354], ["Zr", 0.8021, 0.9124, 0.1168], ["O", 0.0213, 0.7369, 0.0892], ["Zr", 0.9436, 0.3506, 0.9075], ["O", 0.9788, 0.962, 0.7279], ["Zr", 0.387, 0.5663, 0.6046], ["O", 0.3011, 0.4251, 0.4704], ["O", 0.5282, 0.4573, 0.5061], ["O", 0.4773, 0.8395, 0.8988], ["O", 0.9986, 0.7224, 0.5739], ["O", 0.139, 0.9749, 0.265]]}, "structure_after_r2scan": {"lattice_angstrom": [[10.815, 0.168, 0.28], [0.168, 10.582, -0.163], [0.28, -0.163, 10.858]], "sites_fractional": [["Zr", 0.9726, 0.5776, 0.2305], ["Zr", 0.1907, 0.3332, 0.5544], ["O", 0.0332, 0.4049, 0.3022], ["Ta", 0.8969, 0.8371, 0.4551], ["O", 0.4464, 0.6702, 0.155], ["O", 0.7676, 0.9721, 0.5243], ["O", 0.4114, 0.3873, 0.2383], ["Zr", 0.0085, 0.6695, 0.9452], ["O", 0.5718, 0.9511, 0.3936], ["O", 0.9839, 0.5327, 0.8071], ["O", 0.2475, 0.9728, 0.5314], ["O", 0.0168, 0.9475, 0.518], ["Zr", 0.6044, 0.8708, 0.559], ["O", 0.535, 0.6895, 0.572], ["O", 0.5716, 0.215, 0.2571], ["O", 0.6147, 0.2061, 0.4956], ["O", 0.2058, 0.5989, 0.9431], ["O", 0.815, 0.2543, 0.3126], ["O", 0.2632, 0.8259, 0.0456], ["O", 0.8338, 0.5161, 0.3624], ["Ta", 0.2301, 0.0483, 0.3722], ["O", 0.3975, 0.1505, 0.8228], ["Zr", 0.8896, 0.5698, 0.6615], ["O", 0.6494, 0.8806, 0.7383], ["Zr", 0.3485, 0.5664, 0.2841], ["O", 0.1102, 0.1846, 0.4517], ["Zr", 0.1153, 0.8486, 0.6595], ["O", 0.3995, 0.5938, 0.8022], ["O", 0.1659, 0.1857, 0.6825], ["O", 0.9395, 0.9754, 0.0173], ["Ta", 0.2872, 0.4521, 0.8722], ["Zr", 0.6091, 0.4116, 0.9129], ["Zr", 0.6576, 0.568, 0.4701], ["Zr", 0.6889, 0.2786, 0.6501], ["O", 0.9693, 0.5043, 0.0534], ["O", 0.3401, 0.6661, 0.4359], ["Zr", 0.8656, 0.0641, 0.8835], ["O", 0.8644, 0.2187, 0.5392], ["O", 0.1823, 0.6189, 0.2237], ["Zr", 0.2986, 0.7581, 0.8565], ["Zr", 0.999, 0.1235, 0.6179], ["Zr", 0.4605, 0.291, 0.4083], ["O", 0.7385, 0.6404, 0.7397], ["O", 0.6011, 0.238, 0.0068], ["O", 0.8411, 0.91, 0.3066], ["Zr", 0.1549, 0.814, 0.206], ["O", 0.0162, 0.4205, 0.5576], ["O", 0.7367, 0.0577, 0.1734], ["O", 0.7772, 0.393, 0.8309], ["O", 0.7584, 0.7302, 0.4959], ["O", 0.5774, 0.5753, 0.3104], ["Zr", 0.5565, 0.0335, 0.8455], ["Zr", 0.7061, 0.0665, 0.3667], ["O", 0.0999, 0.7858, 0.8383], ["O", 0.9448, 0.2158, 0.7814], ["O", 0.4016, 0.3819, 0.9821], ["O", 0.5509, 0.3623, 0.7494], ["O", 0.6987, 0.1347, 0.7704], ["O", 0.2554, 0.7164, 0.6668], ["Ta", 0.6347, 0.6181, 0.1473], ["O", 0.0079, 0.7337, 0.3506], ["Zr", 0.737, 0.2486, 0.1436], ["Zr", 0.4366, 0.8688, 0.1084], ["O", 0.4514, 0.0493, 0.0553], ["O", 0.2557, 0.9421, 0.7678], ["O", 0.1486, 0.3541, 0.9017], ["O", 0.333, 0.1626, 0.2871], ["O", 0.8736, 0.2282, 0.0122], ["O", 0.8365, 0.7466, 0.9488], ["O", 0.2719, 0.4328, 0.6924], ["O", 0.3525, 0.1996, 0.5343], ["O", 0.6267, 0.8057, 0.0996], ["Zr", 0.6686, 0.76, 0.8758], ["Ta", 0.323, 0.0825, 0.6851], ["Ta", 0.9092, 0.3616, 0.4177], ["O", 0.4836, 0.0012, 0.6514], ["O", 0.3205, 0.8996, 0.2702], ["O", 0.687, 0.4406, 0.1108], ["O", 0.7738, 0.4412, 0.5646], ["O", 0.7927, 0.6727, 0.1904], ["O", 0.6053, 0.5985, 0.9651], ["O", 0.7093, 0.9627, 0.9427], ["Zr", 0.4389, 0.233, 0.1179], ["Zr", 0.8154, 0.8796, 0.113], ["O", 0.0044, 0.7556, 0.1167], ["Zr", 0.9561, 0.3635, 0.9056], ["O", 0.976, 0.9799, 0.7439], ["Zr", 0.3761, 0.5793, 0.5914], ["O", 0.302, 0.4315, 0.4472], ["O", 0.5236, 0.4438, 0.5123], ["O", 0.4717, 0.8418, 0.9065], ["O", 0.976, 0.7263, 0.6026], ["O", 0.1021, 0.9874, 0.2819]]}, "run_times": ["r²SCAN and HSE06 on the channel's crystal in our DFT code (8 atoms): 8 s on 16 vCPUs (Intel Xeon).", "melt, quench and vibrations of the glass with PET-MAD, 6 runs (93 atoms): 1,764 to 1,951 s each on 4 vCPUs (AMD EPYC).", "r²SCAN relaxation of the glass in our DFT code, 6 runs (93 atoms): 109 to 373 s each on 16 vCPUs (AMD EPYC, Intel Xeon).", "levels of the glass in our DFT code, once with HSE06 and twice with dielectric-dependent PBE0, 6 runs (93 atoms): 173 to 375 s each on 16 vCPUs (AMD EPYC).", "melt and quench of the insulator on the channel with PET-MAD, 10 runs (273 atoms): 661 to 1,506 s each on 16 vCPUs (AMD EPYC, Intel Xeon).", "r²SCAN relaxation of the stack in our DFT code, 10 runs (369 atoms): 159 to 1,036 s each on 16 vCPUs (AMD EPYC, Intel Xeon)."]}